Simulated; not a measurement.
{"formula": "Ti2MnCoRh2Ga2", "space_group": "P-4m2", "property": "magnetocrystalline anisotropy and orbital moments", "method": {"name": "r²SCAN with spin–orbit coupling, in the projected form, by second variation, summed by tetrahedra", "program": "dft", "known_error": "On 20 ferromagnetic metals in our tests, given their measured structures and orders, it had the measured easy direction for 16 and the anisotropy constant within a factor of two for 10, but another order can reverse its sign. r²SCAN has no unique form for spins that can tilt. On 60 random magnets with small cells, in the DFT code but with smearing, older PAW data and coarser k-meshes, the spin–orbit part in its multicollinear form, which we trust less, differed from the projected form's by a median of 21%, and had the other sign for 6. In the projected form, second variation came within 10% of self-consistent runs for 56 of the 58 of those that had both."}, "notes": ["In the calculated order, spins are parallel out to 4.25 Å, and opposed in all of the Co–Mn pairs at 4.29 Å and in none of the Co–Co pairs at 6.01 Å. The real crystal's pattern can be another.", "The anisotropy is for 0 K, and includes the dipolar energy. We haven't tested the orbital moments against measurements.", "An element's sites are numbered as they come in the structure.", "The remaining notes are on the crystal's structure and ground state.", "r²SCAN puts the magnetic metals Cr, Fe and Co too low in energy beside many of their compounds, so one that has been made can seem unstable, most of all where that element is among its competing phases.", "r²SCAN can give a metal moments that are too large, or that the real one lacks, and can choose the wrong order."], "structure": {"cell": {"a": 4.247, "c": 6.115}, "sites": [["Ti", "2g", 0, 0.5, 0.2591], ["Mn", "1a", 0, 0, 0], ["Co", "1c", 0.5, 0.5, 0.5], ["Rh", "1b", 0.5, 0.5, 0], ["Rh", "1d", 0, 0, 0.5], ["Ga", "2g", 0, 0.5, 0.7431]], "relaxed_in": "r²SCAN", "starting_structure": "a calculated one from the Open Quantum Materials Database"}, "values": {"anisotropy_constant_MJ_per_m3": -0.34, "anisotropy_energy_meV_per_magnetic_atom": -0.12, "easy_plane_at_right_angles_to": "c", "direction_is_clear_of_the_k_point_error": true, "spin_magnetisation_T": 0.18, "orbital_moments_μB": {"spins along c": {"Ti": 0.0, "Mn": 0.018, "Co": 0.046, "Rh1": 0.015, "Rh2": 0.003}, "spins along a": {"Ti": -0.004, "Mn": 0.016, "Co": 0.048, "Rh1": 0.009, "Rh2": -0.005}}}, "ground_state": {"method": "r²SCAN", "program": "dft", "energy_above_hull_meV_per_atom": 18, "magnetic_order": "ferrimagnetic"}, "notes_on_the_results": {"notes": ["Spin–orbit coupling is added to the collinear state by second variation. In r²SCAN the spin moments within atomic spheres are Ti −0.15, Mn 3.49, Co −1.60, Rh1 0.15 μB. The magnetic atoms are taken to be those of Mn and Co.", "The spins lie in the plane at right angles to c. Along c they cost 0.116 meV per magnetic atom more, so K = −0.337 MJ/m³, to within about 0.050 from the k-points and how they are summed.", "In meV per magnetic atom, the energy along a less that along c is made of −0.101 from spin–orbit coupling in second variation with smearing, +0.008 from removing the smearing and −0.023 from the dipolar fields between the atoms (without a sample's shape). Half the change in each element's spin–orbit energy is Ti +0.001, Mn +0.007, Co −0.010, Rh −0.117, Ga +0.019. That splits what two elements cause together equally between them, and would add up to the first part if second order were exact.", "Orbital moments are means over a site's atoms, projected on orthogonalised (Löwdin) atomic orbitals, in second variation, and positive where parallel to the atom's spin.", "The anisotropy field 2|K|/M would be 4.7 T, but no field, magnetic hardness or energy product is given as a value where μ₀M is under 0.2 T.", "The dipolar part is summed over the spin density of the run without spin–orbit coupling. It leaves out each atom's field on itself, taking an atom to be all the points that lie nearest to it.", "In its projected form, r²SCAN sees the spin density only along the direction that is being tested, so a tilt of the spins away from that direction has no exchange field.", "The finest k-mesh has 3,456 points. The directions' energies are summed on it by tetrahedra, which have no smearing but converge more slowly with the k-mesh. The density, the spin and orbital moments and the elements' shares have a Gaussian smearing of 0.1 eV. The PAW data and the cutoff, of 561 eV, are the defaults of the DFT code."]}, "run_times": {"this_property": ["r²SCAN single point (8 atoms, 432 k-points, spin-polarised): 87 s on 4 vCPUs (Intel Xeon).", "NumPy and SciPy, dipolar sum over the spin density: 9 s on 4 vCPUs (Intel Xeon).", "r²SCAN single point with force-theorem magnetic anisotropy, continued from the converged state (8 atoms, 432 k-points, 3,456-point k-mesh for the non-self-consistent bands, spin-polarised): 12 min on 4 vCPUs (Intel Xeon).", "Together these used 54 vCPU-minutes."]}}